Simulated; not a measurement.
{"formula": "Ba4Nb3O10", "space_group": "I4/mmm", "property": "shifts of the vibrations at Γ with pressure", "method": {"name": "harmonic modes at Γ, from force constants by perturbation theory in r²SCAN, in cells with 2% less and more volume, with the shape and atoms relaxed", "program": "The DFT code, with our own scripts for the modes and their slopes", "known_error": "In our only test on a metal, Sb, the slope was nearly twice the measured one, while in 14 insulators without moments, half of 62 measured slopes, all under 10 cm⁻¹ per GPa, were met within 0.4."}, "notes": ["A Grüneisen parameter is −d ln ν/d ln V, and a slope is that times the frequency over the bulk modulus, both at zero pressure and 0 K.", "In our tests, two codes' Grüneisen parameters differed by up to 0.15 for lines above 170 cm⁻¹, and mostly by up to 0.4 for those from 90 to 150, and none under 90 was compared. For a line near 90 cm⁻¹ that pressure softens fast, they were −5.9 and −4.4.", "In our tests on 20 non-magnetic metals in r²SCAN, 1.5 times the k-points along each axis changed the highest line's Grüneisen parameter by 3% or less in 18, and by 10 and 14% in the other two.", "The k-points can move a metal's low modes far: in our tests a denser mesh raised one by half in one metal, and made a large imaginary one real in another."], "caution": "Some of these results are doubtful; see the notes after them.", "structure": {"cell": {"a": 4.107, "c": 29.717}, "sites": [["Ba", "4e", 0, 0, 0.2972], ["Ba", "4e", 0, 0, 0.432], ["Nb", "2a", 0, 0, 0], ["Nb", "4e", 0, 0, 0.1379], ["O", "4c", 0, 0.5, 0], ["O", "4e", 0, 0, 0.0696], ["O", "4e", 0, 0, 0.2067], ["O", "8g", 0, 0.5, 0.138]], "relaxed_in": "r²SCAN", "starting_structure": "a calculated one from the Alexandria database"}, "values": {"highest_mode_slope_cm-1_per_GPa": 4.9, "highest_mode_gruneisen_parameter": 1.33, "least_gruneisen_parameter_of_modes_from_50_cm-1": 0.2, "modes": [{"frequency_cm-1": 57, "symmetry": "Eg", "allowed_in": "Raman", "gruneisen_parameter": 0.2, "slope_cm-1_per_GPa": 0.1, "kinetic_energy_and_motion": "Ba 63%, Nb 25%"}, {"frequency_cm-1": 70, "symmetry": "Eu", "allowed_in": "infrared", "gruneisen_parameter": 1.7, "slope_cm-1_per_GPa": 0.8, "kinetic_energy_and_motion": "Ba 83%"}, {"frequency_cm-1": 91, "symmetry": "Eg", "allowed_in": "Raman", "gruneisen_parameter": 2.3, "slope_cm-1_per_GPa": 1.4, "kinetic_energy_and_motion": "Ba 100%"}, {"frequency_cm-1": 107, "symmetry": "A1g", "allowed_in": "Raman", "gruneisen_parameter": 3.0, "slope_cm-1_per_GPa": 2.1, "kinetic_energy_and_motion": "Ba 86%"}, {"frequency_cm-1": 112, "symmetry": "A2u", "allowed_in": "infrared", "gruneisen_parameter": 1.9, "slope_cm-1_per_GPa": 1.4, "kinetic_energy_and_motion": "Ba 96%"}, {"frequency_cm-1": 135, "symmetry": "Eg", "allowed_in": "Raman", "gruneisen_parameter": 2.5, "slope_cm-1_per_GPa": 2.3, "kinetic_energy_and_motion": "Nb 38%, Ba 36%, O 26%"}, {"frequency_cm-1": 135, "symmetry": "Eu", "allowed_in": "infrared", "gruneisen_parameter": 2.3, "slope_cm-1_per_GPa": 2.1, "kinetic_energy_and_motion": "Ba 46%, Nb 33%, O 21%"}, {"frequency_cm-1": 137, "symmetry": "A1g", "allowed_in": "Raman", "gruneisen_parameter": 2.4, "slope_cm-1_per_GPa": 2.2, "kinetic_energy_and_motion": "Ba 98%"}, {"frequency_cm-1": 141, "symmetry": "Eu", "allowed_in": "infrared", "gruneisen_parameter": 1.3, "slope_cm-1_per_GPa": 1.3, "kinetic_energy_and_motion": "Nb 62%, O 23%"}, {"frequency_cm-1": 144, "symmetry": "A2u", "allowed_in": "infrared", "gruneisen_parameter": 2.9, "slope_cm-1_per_GPa": 2.8, "kinetic_energy_and_motion": "Ba 44%, Nb 36%, O 20%"}, {"frequency_cm-1": 177, "symmetry": "A1g", "allowed_in": "Raman", "gruneisen_parameter": 1.83, "slope_cm-1_per_GPa": 2.2, "kinetic_energy_and_motion": "Nb 63%, O 22%, Ba 15%"}, {"frequency_cm-1": 217, "symmetry": "A2u", "allowed_in": "infrared", "gruneisen_parameter": 2.01, "slope_cm-1_per_GPa": 2.9, "kinetic_energy_and_motion": "Nb 69%, O 27%"}, {"frequency_cm-1": 224, "symmetry": "Eu", "allowed_in": "infrared", "gruneisen_parameter": 0.84, "slope_cm-1_per_GPa": 1.3, "kinetic_energy_and_motion": "O 89%"}, {"frequency_cm-1": 232, "symmetry": "Eg", "allowed_in": "Raman", "gruneisen_parameter": 0.8, "slope_cm-1_per_GPa": 1.2, "kinetic_energy_and_motion": "O 86%"}, {"frequency_cm-1": 314, "symmetry": "Eg", "allowed_in": "Raman", "gruneisen_parameter": 0.65, "slope_cm-1_per_GPa": 1.4, "kinetic_energy_and_motion": "O 97%"}, {"frequency_cm-1": 328, "symmetry": "B2u", "allowed_in": "neither Raman nor infrared", "gruneisen_parameter": 0.74, "slope_cm-1_per_GPa": 1.6, "kinetic_energy_and_motion": "O 100%"}, {"frequency_cm-1": 330, "symmetry": "B1g", "allowed_in": "Raman", "gruneisen_parameter": 0.76, "slope_cm-1_per_GPa": 1.7, "kinetic_energy_and_motion": "O 100%"}, {"frequency_cm-1": 339, "symmetry": "Eu", "allowed_in": "infrared", "gruneisen_parameter": 0.55, "slope_cm-1_per_GPa": 1.2, "kinetic_energy_and_motion": "O 99%"}, {"frequency_cm-1": 357, "symmetry": "B2u", "allowed_in": "neither Raman nor infrared", "gruneisen_parameter": 0.51, "slope_cm-1_per_GPa": 1.2, "kinetic_energy_and_motion": "O 100%"}, {"frequency_cm-1": 369, "symmetry": "Eg", "allowed_in": "Raman", "gruneisen_parameter": 1.07, "slope_cm-1_per_GPa": 2.6, "kinetic_energy_and_motion": "O 81%, Nb 19%"}, {"frequency_cm-1": 370, "symmetry": "Eu", "allowed_in": "infrared", "gruneisen_parameter": 0.93, "slope_cm-1_per_GPa": 2.3, "kinetic_energy_and_motion": "O 81%, Nb 19%"}, {"frequency_cm-1": 372, "symmetry": "Eu", "allowed_in": "infrared", "gruneisen_parameter": 1.08, "slope_cm-1_per_GPa": 2.7, "kinetic_energy_and_motion": "O 71%, Nb 29%"}, {"frequency_cm-1": 378, "symmetry": "A2u", "allowed_in": "infrared", "gruneisen_parameter": 0.98, "slope_cm-1_per_GPa": 2.5, "kinetic_energy_and_motion": "O 67%, Nb 33%"}, {"frequency_cm-1": 392, "symmetry": "A2u", "allowed_in": "infrared", "gruneisen_parameter": 2.07, "slope_cm-1_per_GPa": 5.4, "kinetic_energy_and_motion": "O 88%; stretches Nb–O"}, {"frequency_cm-1": 414, "symmetry": "A1g", "allowed_in": "Raman", "gruneisen_parameter": 0.8, "slope_cm-1_per_GPa": 2.2, "kinetic_energy_and_motion": "O 85%, Nb 15%"}, {"frequency_cm-1": 466, "symmetry": "A2u", "allowed_in": "infrared", "gruneisen_parameter": 0.88, "slope_cm-1_per_GPa": 2.8, "kinetic_energy_and_motion": "O 85%"}, {"frequency_cm-1": 510, "symmetry": "Eu", "allowed_in": "infrared", "gruneisen_parameter": 2.5, "slope_cm-1_per_GPa": 8.6, "kinetic_energy_and_motion": "O 97%; stretches Nb–O"}, {"frequency_cm-1": 514, "symmetry": "Eg", "allowed_in": "Raman", "gruneisen_parameter": 2.38, "slope_cm-1_per_GPa": 8.2, "kinetic_energy_and_motion": "O 98%; stretches Nb–O"}, {"frequency_cm-1": 522, "symmetry": "A1g", "allowed_in": "Raman", "gruneisen_parameter": 1.68, "slope_cm-1_per_GPa": 5.9, "kinetic_energy_and_motion": "O 91%; stretches Nb–O"}, {"frequency_cm-1": 523, "symmetry": "Eu", "allowed_in": "infrared", "gruneisen_parameter": 2.38, "slope_cm-1_per_GPa": 8.4, "kinetic_energy_and_motion": "O 97%; stretches Nb–O"}, {"frequency_cm-1": 537, "symmetry": "A2u", "allowed_in": "infrared", "gruneisen_parameter": 1.76, "slope_cm-1_per_GPa": 6.3, "kinetic_energy_and_motion": "O 97%; stretches Nb–O"}, {"frequency_cm-1": 548, "symmetry": "A1g", "allowed_in": "Raman", "gruneisen_parameter": 1.33, "slope_cm-1_per_GPa": 4.9, "kinetic_energy_and_motion": "O 96%; stretches Nb–O"}], "bulk_modulus_GPa": 149, "percent_change_of_axes_for_1_percent_of_volume": {"a": 0.32, "c": 0.37}}, "ground_state": {"method": "r²SCAN", "program": "dft", "energy_above_hull_meV_per_atom": 0, "magnetic_order": "none"}, "notes_on_the_results": {"notes": ["If it's really a metal, free electrons largely hide the infrared lines.", "A separate calculation of its harmonic spectrum, by frozen waves, found no imaginary mode at its own wavevectors."]}, "run_times": {"this_property": ["r²SCAN relaxation in a fixed cell, 7 runs (17 atoms, 400 k-points): from 9 s (2 steps) to 57 s (6 steps) on 16 vCPUs, summing to 4.3 min.", "r²SCAN DFPT Γ-point phonons with their ground state, 3 runs (17 atoms, 400 k-points): 45 min to 1.9 h each on 16 vCPUs, summing to 3.7 h.", "Together these used 60 vCPU-hours."]}}